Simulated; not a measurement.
{"formula": "Sr2Sn", "space_group": "Pnma", "property": "core-level binding energy in X-ray photoemission", "of": {"line": "Sr 3d5/2"}, "method": {"name": "HSE06 without the valence electrons' spin–orbit coupling, with a core electron taken out of one atom in a supercell of 48 atoms, and the valence electrons relaxed (ΔSCF)", "program": "dft", "known_error": "In our tests without moments, this calculation in HSE06 put 15 measured lines of elements past Ti too low by 0.4 to 2.8 eV, so only differences between one element's crystals should be set against measurements."}, "notes": ["The hole leaves the supercell charged. The DFT code adds 0.13 eV for its periodic images, with the electrons' permittivity of 13.1 to 14.0 that it gives in r²SCAN.", "Counted from the valence band's top, an energy tells as much of that top as of the atom's charge, and a spectrum that is counted from the Fermi level would lie higher.", "The sites of Sr are numbered as the structure lists them, and a value without a site is the mean over its atoms.", "The energies are the calculation's own, with no measured line to set their scale. In the supercell, the DFT code's search for a lower state of the electrons was off. Satellites, vibrations and surfaces are left out."], "caution": "The crystal's structure or ground state is in some doubt; see the notes after the results.", "structure": {"cell": {"a": 8.462, "b": 5.377, "c": 10.102}, "sites": [["Sr", "4c", 0.0205, 0.25, 0.1793], ["Sr", "4c", 0.1544, 0.25, 0.5745], ["Sn", "4c", 0.2518, 0.25, 0.8941]], "relaxed_in": "r²SCAN", "starting_structure": "a measured one from the Crystallography Open Database"}, "values": {"binding_energy_from_the_valence_band_top_eV": 132.59, "binding_energy_from_the_valence_band_top_by_site_eV": {"Sr1": 132.88, "Sr2": 132.3}, "counted_from": "the valence band's top"}, "ground_state": {"method": "r²SCAN", "program": "dft", "energy_above_hull_meV_per_atom": 0, "magnetic_order": "none"}, "notes_on_the_results": {"notes": ["The same calculation in plain r²SCAN gives a mean of 134.02 eV. Part of that difference is the core's own, and alike in all of the element's crystals.", "The remaining notes are on the crystal's structure and ground state.", "Learned potentials relaxed some other structures of this formula and put them higher, and DFT didn't calculate them, so one may still be lower.", "At its size, the gap in r²SCAN is typically 20 to 40% too narrow, by our tests, and can be under half the real one."]}, "run_times": {"this_property": ["HSE06 single point (12 atoms, 16 k-points): 20 s on 16 vCPUs (AMD EPYC).", "r²SCAN DFPT permittivity and Born charges with their ground state (12 atoms, 90 k-points, further k-points of its own for the field's response): 91 s on 16 vCPUs (AMD EPYC).", "pydefect, image-charge correction: 2 s on 4 vCPUs (AMD EPYC).", "HSE06 ΔSCF core-level binding energy from a ground state and a spin-polarised core-hole run, 2 runs (48 atoms, 4 k-points): 20 to 38 min each on 32 vCPUs (Intel Xeon).", "r²SCAN single point (12 atoms, 16 k-points): 8 s on 4 vCPUs (AMD EPYC).", "r²SCAN ΔSCF core-level binding energy from a ground state and a spin-polarised core-hole run, 2 runs (48 atoms, 4 k-points): 2.4 to 2.5 min each on 16 vCPUs (AMD EPYC).", "Together these used 33 vCPU-hours."]}}